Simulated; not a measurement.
{"film": "amorphous HfO₂", "guest": "Ag", "charge": "0", "method": "Plane-wave PAW DFT in our DFT code, at Γ, in fixed periodic cells with one added atom of the guest. Many starts were proposed by a learned potential, and r²SCAN found every structure here, with a cutoff of 330 eV, coarse grids and a held total spin. Energies are single points at those structures, with a free spin and the program's search for lower electronic states, in r²SCAN, r²SCAN+rVV10 and PBEsol at 570 eV, and in HSE06 and DD-PBE0 at 510 eV. (The cutoffs are smooth, and the program's warnings quote their upper ends, 10% higher.) Another method may prefer another site, spin or path than r²SCAN's. DD-PBE0 is PBE0 with 1/ε∞ of exact exchange, here 0.23. A full shell with a wide gap was tested for a magnetic state only in r²SCAN. There is no spin–orbit coupling, and no thermal or zero-point term. A cell's highest filled and lowest empty Kohn–Sham levels are given where they lie at the guest, shifted for its images, which can put them outside the gap.", "cells": "The film is modelled by 6 periodic cells, with no surface, which were chosen from 12 for a low energy and a wide gap. First the learned potential PET-MAD-S 1.6 quenched them from the melt at a median rate of about 70 K/ps, with springs to keep hot anions from pairing. r²SCAN, in an earlier build of our DFT code, then aged each by keeping whichever of over 100 local disturbances lowered it, and r²SCAN+rVV10 relaxed it to zero stress. This record uses 4 of them.", "check_against_measurements": "This film and charge haven't been checked. In the method's main check, which it missed, singly charged ions' barriers in SiO₂ and As₂Se₃ were about a quarter too low. Six looser comparisons were from 56% too low to 31% too high, and four disputed or doubtful measurements were missed by factors of 2 to 9.", "known_errors": "Cells' barriers scatter by a median 21% of their mean. A missed chain leaves a barrier too high, and a missed site too low. Searched twice as hard from another seed, 11 barriers under 2.8 eV moved by a mean of 7% (37% at worst). Higher ones are usually too high: 11 moved by a mean of 12% (39% at worst), mostly downwards. The RPA, at r²SCAN's structures, differed from 113 full shells' barriers by a mean of 4%, and VASP's r²SCAN from 14 barriers by 1%. In cells four times as large, 9 barriers at charge +1 moved by a mean of 1.4%, and 3 other saddles weren't found again. Real films have rarer and deeper traps, and other defects, than a few small cells do.", "film_alone": {"atoms_in_a_cell": {"Hf": 36, "O": 72}, "density_g_per_cm3": 9.71, "r²SCAN_permittivity_at_Γ_as_a_median_of_three_cells": {"static": 19.0, "optical": 4.43}, "gap_at_Γ_eV": {"r²SCAN": 4.46, "r²SCAN+rVV10": 4.43, "PBEsol": 3.91, "HSE06": 5.57, "DD-PBE0": 6.14}}, "definitions": "A cell's barrier is the highest top on the lowest chain of hops found that takes the guest from its lowest site to a site at least 10 Å away, and counts from the lowest site. The search, in r²SCAN, pulled the guest from the low sites in many directions, ran elastic bands between some of them, converged the saddles that mattered, and relaxed to both sides of each. The other methods were run only at the first site and r²SCAN's one or two highest tops, so they can miss their own highest. It's that atom's own barrier, with no field and no other defect. The charge is the whole cell's, and the barrier has no correction for its images. The film's strain energy is that of its atoms as they stand, with the guest taken away, over the untouched film. Its lasting change compares the last site with the first, each emptied and relaxed. Two of the film's atoms count as bonded up to 0.33 Å over their covalent radii's sum, unless both are Si, Ge, B or P and they share two or more N, O or C neighbours. A bond is listed as broken or made only if their distance also changes by over 0.5 Å, and a metal's contacts with metals, Si or Ge aren't listed.", "this_charge's_mean_energy_over_the_stablest_at_mid-gap_eV": {"r²SCAN": 1.17, "HSE06": 1.41}, "methods_spread_percent_of_r²SCAN's": 12, "methods_agree_on_the_cells'_order": true, "rates": {"about": "log₁₀ of the rate a second of such a move, from each method's mean barrier, with an assumed prefactor of 10¹³ a second, no field, and the film and the charge unchanged. An error of 0.2 eV is 1.5 powers of ten at 400 °C.", "100 °C": {"r²SCAN": -28.3, "r²SCAN+rVV10": -28.3, "PBEsol": -23.9, "HSE06": -28.7, "DD-PBE0": -29.0, "r²SCAN's_slowest_and_fastest_cells": [-34.1, -19.6]}, "400 °C": {"r²SCAN": -9.9, "r²SCAN+rVV10": -9.9, "PBEsol": -7.4, "HSE06": -10.1, "DD-PBE0": -10.3, "r²SCAN's_slowest_and_fastest_cells": [-13.1, -5.1]}}, "by_cell": {"cell 1": {"search": "11 paths that a learned potential proposed, 881 pulls and 83 bands met 156 sites and 59 converged saddles, in 28,073 force calls, of which the last 4,847 gained little or nothing. It had gone on from a lower site that was found after it first ended.", "r²SCAN": {"lowest_site": {"film's_bonds_changed": {"broken": {"Hf–O": 6}, "made": {"Hf–O": 6}}, "neighbours_Å": "O 2.47, O 2.57, O 2.63, O 2.67, Hf 2.86, Hf 3.03", "guest's_Bader_charge_e": 0.13, "cell's_moment_μB": 1.0, "guest's_Hirshfeld_moment_μB": 0.35, "highest_filled_level": {"over_the_film's_valence_edge_eV": 3.03, "share_on_the_guest": 0.38}, "lowest_empty_level": {"over_the_film's_valence_edge_eV": 3.68, "share_on_the_guest": 0.34}, "film's_strain_energy_eV": 0.35, "atoms_within_3.6_Å_of_the_guest_xyz": "O 0.76 -0.77 -2.22; O 1.85 -0.85 1.57; O -1.58 -1.85 1.01; O 0.96 1.92 1.58; O 0.11 2.11 -1.74; Hf 0.12 -1.62 2.35; O 2.86 0.26 -0.43; Hf -1.90 2.00 -1.24; O -2.97 0.80 -0.11; O -1.14 2.95 0.46; Hf 2.45 -1.60 -1.30; O -1.67 -2.19 -1.81; Hf 0.87 3.25 -0.16; O -2.18 0.11 -2.57; Hf 2.87 1.08 1.56; Hf 1.39 1.05 -3.02; Hf -1.11 -3.38 -0.25"}, "highest_top": {"distance_from_the_lowest_site_Å": 2.6, "film's_bonds_changed_since_then": {"broken": {"Hf–O": 10}, "made": {"Hf–O": 12}}, "neighbours_Å": "O 2.13, O 2.49, O 2.50, Hf 2.62, O 2.70", "guest's_Bader_charge_e": 0.09, "cell's_moment_μB": 1.0, "guest's_Hirshfeld_moment_μB": 0.32, "highest_filled_level": {"over_the_film's_valence_edge_eV": 2.96, "share_on_the_guest": 0.36}, "lowest_empty_level": {"over_the_film's_valence_edge_eV": 3.8, "share_on_the_guest": 0.32}, "film's_strain_energy_eV": 3.65, "atoms_within_3.6_Å_of_the_guest_xyz": "O -0.87 1.89 0.44; O -2.22 -1.08 -0.36; O 0.10 -0.99 -2.29; Hf 2.03 -1.08 -1.25; O 2.49 0.84 -0.62; Hf -2.48 0.82 1.08; O 0.95 -2.64 -0.42; Hf 0.40 2.01 1.99; Hf -0.93 -2.64 -1.41; O 2.66 -1.01 1.59; O -0.16 -2.62 2.19; O -3.16 1.33 -0.87; Hf 1.65 -2.76 1.52"}, "hops": [{"top_eV": 0.93, "neighbours_at_the_top_Å": "O 2.30, O 2.54, O 2.69, Hf 2.82, Hf 2.90", "next_site_eV": 0.53, "neighbours_there_Å": "O 2.15, O 2.45, Hf 2.72", "guest_moves_Å": 0.5, "film's_largest_move_Å": 2.7, "lesser_sites_passed": 2}, {"neighbours_at_the_top_Å": "O 2.13, O 2.49, O 2.50, Hf 2.62, O 2.70", "next_site_eV": 1.68, "neighbours_there_Å": "O 2.15, O 2.29, O 2.46, O 2.51, Hf 2.62", "guest_moves_Å": 4.7, "film's_largest_move_Å": 0.6, "lesser_sites_passed": 2}, {"top_eV": 2.68, "next_site_eV": 1.74, "neighbours_there_Å": "O 2.29, O 2.31, O 2.35, O 2.64, O 2.67, Hf 2.74, Hf 2.85", "guest_moves_Å": 2.1, "film's_largest_move_Å": 1.4, "lesser_sites_passed": 3}, {"top_eV": 3.13, "neighbours_at_the_top_Å": "O 2.12, O 2.31, Hf 2.56, O 2.64, O 2.71, Hf 2.74", "next_site_eV": 2.65, "neighbours_there_Å": "O 2.30, O 2.32, O 2.44, O 2.56, Hf 2.82, Hf 2.91", "guest_moves_Å": 5.0, "film's_largest_move_Å": 1.5, "lesser_sites_passed": 1}, {"top_eV": 2.84, "neighbours_at_the_top_Å": "O 2.25, O 2.34, O 2.56, Hf 2.77, Hf 2.78, Hf 2.78, Hf 2.95", "next_site_eV": 2.8, "neighbours_there_Å": "O 2.27, O 2.39, O 2.48, O 2.67, O 2.69, Hf 2.73, Hf 2.74, Hf 2.81", "guest_moves_Å": 0.3, "film's_largest_move_Å": 1.4}], "film's_bonds_changed_at_the_end": {"broken": {"Hf–O": 13}, "made": {"Hf–O": 11}}, "lasting_change_in_the_film_eV": 1.41}}, "cell 2": {"search": "22 paths that a learned potential proposed, 847 pulls and 27 bands met 253 sites and 117 converged saddles, in 29,424 force calls, of which the last 4,944 gained little or nothing. It had gone on from a lower site that was found after it first ended.", "r²SCAN": {"lowest_site": {"film's_bonds_changed": {"broken": {"Hf–O": 25}, "made": {"Hf–O": 31}}, "neighbours_Å": "O 2.35, O 2.36, Hf 3.18", "guest's_Bader_charge_e": 0.14, "cell's_moment_μB": 1.0, "guest's_Hirshfeld_moment_μB": 0.34, "highest_filled_level": {"over_the_film's_valence_edge_eV": 2.09, "share_on_the_guest": 0.39}, "lowest_empty_level": {"over_the_film's_valence_edge_eV": 3.14, "share_on_the_guest": 0.36}, "film's_strain_energy_eV": -0.49, "atoms_within_3.6_Å_of_the_guest_xyz": "O -1.85 0.18 -1.45; O 0.28 -1.99 1.23; O -0.05 -2.20 -1.73; O 2.61 -1.31 0.00; O 2.09 0.27 -2.04; Hf -1.69 2.19 -1.05; O -2.28 1.52 1.16; O -0.68 0.56 2.95; Hf -0.54 2.40 2.01; Hf 2.11 -1.63 2.02; Hf 1.24 -1.32 -2.98; O -3.25 -1.01 1.07; O -0.61 3.50 0.37; Hf 3.53 0.47 -0.47"}, "highest_top": {"distance_from_the_lowest_site_Å": 2.6, "film's_bonds_changed_since_then": {"broken": {"Hf–O": 9}, "made": {"Hf–O": 9}}, "neighbours_Å": "O 2.09, O 2.13, O 2.32, O 2.36", "guest's_Bader_charge_e": 0.48, "cell's_moment_μB": 1.0, "guest's_Hirshfeld_moment_μB": 0.1, "film's_strain_energy_eV": 1.72, "atoms_within_3.6_Å_of_the_guest_xyz": "O -1.53 -1.42 -0.12; O 2.08 0.03 0.46; O -1.80 1.31 0.65; O 1.10 0.90 -1.88; O -1.73 1.02 -2.08; O 0.89 -2.09 -1.81; Hf 2.31 -1.88 -0.20; O 0.07 1.25 2.72; Hf -1.75 0.27 2.42; Hf 1.70 0.11 2.47; Hf -2.92 -0.06 -0.72; Hf 2.34 1.88 -0.50; Hf -0.28 2.36 -2.25; O 0.74 3.18 -0.66; O 2.02 2.21 1.53; O 2.02 -2.01 2.01"}, "hops": [{"top_eV": 1.73, "neighbours_at_the_top_Å": "O 2.39, O 2.46, O 2.62, Hf 2.96", "next_site_eV": 0.51, "guest_moves_Å": 1.6, "film's_largest_move_Å": 2.2, "lesser_sites_passed": 2}, {"neighbours_at_the_top_Å": "O 2.09, O 2.13, O 2.32, O 2.36", "next_site_eV": 0.78, "neighbours_there_Å": "O 2.29, O 2.36, O 2.39, O 2.48, O 2.49, Hf 2.82", "guest_moves_Å": 4.3, "film's_largest_move_Å": 2.4, "lesser_sites_passed": 2}, {"top_eV": 1.65, "neighbours_at_the_top_Å": "O 2.12, O 2.22, O 2.26, O 2.35, Hf 2.80", "next_site_eV": 1.29, "neighbours_there_Å": "O 2.21, O 2.35, O 2.37, O 2.38, O 2.56, O 2.59", "guest_moves_Å": 2.3, "film's_largest_move_Å": 0.5, "lesser_sites_passed": 1}, {"top_eV": 2.46, "top_is": "the highest point of a pull or a band, as no saddle converged", "neighbours_at_the_top_Å": "O 2.11, O 2.25, O 2.33, O 2.34, O 2.67, Hf 2.73", "next_site_eV": 1.52, "neighbours_there_Å": "O 2.21, O 2.33, O 2.46, O 2.48, O 2.50, O 2.54", "guest_moves_Å": 0.1, "film's_largest_move_Å": 0.8, "lesser_sites_passed": 1}, {"top_eV": 2.79, "neighbours_at_the_top_Å": "O 2.29, O 2.45, Hf 2.60, Hf 2.69, Hf 2.75", "next_site_eV": 1.55, "neighbours_there_Å": "O 2.25, O 2.33, O 2.37, O 2.58, O 2.69, Hf 2.82, Hf 2.86, Hf 2.88", "guest_moves_Å": 3.6, "film's_largest_move_Å": 0.5, "lesser_sites_passed": 2}, {"top_eV": 2.12, "neighbours_at_the_top_Å": "O 2.32, O 2.36, O 2.66, O 2.67, Hf 2.75, Hf 2.83", "next_site_eV": 0.51, "guest_moves_Å": 3.7, "film's_largest_move_Å": 1.6}], "film's_bonds_changed_at_the_end": {"broken": {"Hf–O": 8}, "made": {"Hf–O": 6}}, "lasting_change_in_the_film_eV": -0.1}}, "cell 3": {"search": "6 paths that a learned potential proposed, 311 pulls and 25 bands met 86 sites and 32 converged saddles, in 12,292 force calls, of which the last 5,265 gained little or nothing.", "r²SCAN": {"lowest_site": {"film's_bonds_changed": "none", "neighbours_Å": "O 2.44, O 2.47, O 2.54, Hf 3.09", "guest's_Bader_charge_e": 0.25, "cell's_moment_μB": 1.0, "guest's_Hirshfeld_moment_μB": 0.29, "highest_filled_level": {"over_the_film's_valence_edge_eV": 2.98, "share_on_the_guest": 0.33}, "lowest_empty_level": {"over_the_film's_valence_edge_eV": 3.85, "share_on_the_guest": 0.31}, "film's_strain_energy_eV": 0.45}, "highest_top": {"distance_from_the_lowest_site_Å": 10.8, "film's_bonds_changed_since_then": {"broken": {"Hf–O": 2}, "made": {"Hf–O": 3}}, "neighbours_Å": "O 2.02, O 2.06, O 2.43", "guest's_Bader_charge_e": 0.48, "cell's_moment_μB": 1.0, "guest's_Hirshfeld_moment_μB": 0.14, "film's_strain_energy_eV": 3.26}, "hops": [{"top_eV": 0.27, "neighbours_at_the_top_Å": "O 2.44, O 2.47, O 2.56, Hf 3.12", "next_site_eV": 0.01, "neighbours_there_Å": "O 2.45, O 2.50, O 2.58, Hf 3.14", "guest_moves_Å": 0.1, "film's_largest_move_Å": 1.3, "lesser_sites_passed": 1}, {"top_eV": 2.42, "neighbours_at_the_top_Å": "O 2.23, O 2.23, O 2.34, O 2.66", "next_site_eV": 2.08, "neighbours_there_Å": "O 2.16, O 2.25, O 2.70, Hf 2.73, Hf 3.01, Hf 3.43", "guest_moves_Å": 5.9, "film's_largest_move_Å": 1.4, "lesser_sites_passed": 1}, {"top_eV": 2.52, "neighbours_at_the_top_Å": "O 2.10, O 2.16, Hf 2.68, Hf 2.98, Hf 3.00", "next_site_eV": 1.92, "neighbours_there_Å": "O 2.06, O 2.23, Hf 2.70, Hf 2.73", "guest_moves_Å": 0.9, "film's_largest_move_Å": 1.5}, {"top_eV": 2.44, "neighbours_at_the_top_Å": "O 2.04, O 2.29, Hf 2.68, Hf 3.00", "next_site_eV": 0.91, "neighbours_there_Å": "O 2.29, O 2.54, O 2.58, O 2.61, O 2.62, Hf 2.80, Hf 2.90", "guest_moves_Å": 4.1, "film's_largest_move_Å": 0.5}, {"top_eV": 2.89, "neighbours_at_the_top_Å": "O 2.15, O 2.40, O 2.45, Hf 2.84, Hf 2.98", "next_site_eV": 2.57, "neighbours_there_Å": "O 2.17, O 2.44, O 2.62, O 2.69, Hf 2.87, Hf 2.90", "guest_moves_Å": 1.8, "film's_largest_move_Å": 2.0, "lesser_sites_passed": 2}, {"neighbours_at_the_top_Å": "O 2.02, O 2.06, O 2.43", "next_site_eV": 2.42, "neighbours_there_Å": "O 2.29, O 2.29, O 2.40, O 2.44, O 2.44, O 2.64", "guest_moves_Å": 3.5, "film's_largest_move_Å": 1.1}], "film's_bonds_changed_at_the_end": {"broken": {"Hf–O": 2}, "made": {"Hf–O": 2}}, "lasting_change_in_the_film_eV": 1.85}}, "cell 4": {"search": "4 paths that a learned potential proposed, 321 pulls and 14 bands met 111 sites and 33 converged saddles, in 12,208 force calls, of which the last 3,557 gained little or nothing.", "r²SCAN": {"first_site": {"film's_bonds_changed": {"broken": {"Hf–O": 11}, "made": {"Hf–O": 17}}, "neighbours_Å": "O 2.36, O 2.37, O 2.64, Hf 2.88", "guest's_Bader_charge_e": 0.12, "cell's_moment_μB": 1.0, "guest's_Hirshfeld_moment_μB": 0.35, "highest_filled_level": {"over_the_film's_valence_edge_eV": 2.07, "share_on_the_guest": 0.4}, "lowest_empty_level": {"over_the_film's_valence_edge_eV": 3.09, "share_on_the_guest": 0.38}, "film's_strain_energy_eV": 1.35}, "highest_top": {"distance_from_the_lowest_site_Å": 10.0, "film's_bonds_changed_since_then": {"broken": {"Hf–O": 19}, "made": {"Hf–O": 14}}, "guest's_Bader_charge_e": 0.23, "cell's_moment_μB": 1.0, "guest's_Hirshfeld_moment_μB": 0.25, "highest_filled_level": {"over_the_film's_valence_edge_eV": 2.79, "share_on_the_guest": 0.28}, "lowest_empty_level": {"over_the_film's_valence_edge_eV": 3.56, "share_on_the_guest": 0.26}, "film's_strain_energy_eV": 1.81}, "hops": [{"top_eV": 1.47, "neighbours_at_the_top_Å": "O 2.38, O 2.49, O 2.53, Hf 2.83, Hf 2.83", "next_site_eV": 0.6, "neighbours_there_Å": "O 2.28, O 2.47, O 2.49, O 2.69, Hf 2.74, Hf 2.85", "guest_moves_Å": 0.8, "film's_largest_move_Å": 2.4, "lesser_sites_passed": 4}, {"top_eV": 2.17, "neighbours_at_the_top_Å": "O 2.07, O 2.09, O 2.42, O 2.49, O 2.56", "next_site_eV": 0.35, "neighbours_there_Å": "O 2.28, O 2.55, Hf 2.91, Hf 2.96", "guest_moves_Å": 3.8, "film's_largest_move_Å": 0.3, "lesser_sites_passed": 1}, {"next_site_eV": 2.09, "neighbours_there_Å": "O 2.14, O 2.25, O 2.59, O 2.63, Hf 2.66, Hf 2.69", "guest_moves_Å": 6.7, "film's_largest_move_Å": 1.7, "lesser_sites_passed": 5}], "film's_bonds_changed_at_the_end": {"broken": {"Hf–O": 20}, "made": {"Hf–O": 15}}, "lasting_change_in_the_film_eV": -0.89}}}, "doubts": ["Some of these results are doubtful; see the notes after them."], "notes_on_the_results": {"doubts": ["In cell 1 the guest leaves the film damaged, so a lower way probably exists, which may be a collective one.", "At the highest top in cell 2, in r²SCAN, r²SCAN+rVV10, PBEsol, HSE06 and DD-PBE0, an electron lies in the film, away from the guest.", "At the highest top in cell 3, in r²SCAN, r²SCAN+rVV10, PBEsol, HSE06 and DD-PBE0, an electron lies in the film, away from the guest.", "In cell 3 the guest leaves the film damaged, so a lower way probably exists, which may be a collective one.", "In the single step over the highest top in cell 4, one of the film's atoms moves 0.9 Å, and the guest only 0.4 Å. That may be what frees the guest, or a lower chain may avoid it."]}, "run_times": ["further relaxations at one charge, in r²SCAN at the searches' cutoff, in our DFT code, 4 runs (109 atoms): 79 to 103 s each on one H100.", "a stretch of the search for hops, in r²SCAN at the searches' cutoff, in our DFT code, 13 runs (109 atoms): 686 to 2,935 s each on one H100.", "searches for saddles and their ends with a learned potential, and not DFT, 12 runs (109 atoms): 111 to 457 s each on one shared H100.", "saddles from proposed paths, in r²SCAN at the searches' cutoff, in our DFT code, 6 runs (109 atoms): 72 to 477 s each on one H100.", "bands that could complete a lower chain, in r²SCAN at the searches' cutoff, in our DFT code, 4 runs (109 atoms): 76 to 131 s each on one H100.", "relaxations of the film with the guest taken out, in r²SCAN at the searches' cutoff, in our DFT code, 6 runs (108 atoms): 168 to 541 s each on 4 vCPUs (AMD EPYC 9755).", "single points in r²SCAN, with the search for lower states, in our DFT code, 17 runs (108 to 109 atoms): 90 to 1,688 s each on 8 vCPUs (AMD EPYC 9755).", "single points in r²SCAN, then r²SCAN+rVV10, then PBEsol, with the search for lower states, in our DFT code, 8 runs (109 atoms): 329 to 605 s each on 8 vCPUs (AMD EPYC 9755).", "single points in HSE06, then DD-PBE0, with the search for lower states, in our DFT code, 8 runs (109 atoms): 32 to 47 s each on one H100."]}